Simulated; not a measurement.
{"material": "amorphous SiO₂/largely crystalline HfO₂ with an oxide layer of 75% P and 25% Ga", "family": "dipole layers between amorphous silica and largely crystalline hafnia", "design": {"dopant": "P", "codopant": "Ga", "share": 25}, "added_cations_1e14_per_cm2": {"Ga": 1.81, "P": 5.44}, "method": "Learned potentials made this structure. NEP89 quenched the two films, and PET-MAD relaxed them, and then, with every mass set to 25 u, melted the middle of the stack at 5000 K, held it at 3200 K for 4.5 ps, cooled it to 1400 K in 9 ps and then to 100 K, and relaxed it. r²SCAN at 500 eV (PAW, Γ point, dipole correction) then relaxed it for up to 12 steps, towards 0.12 eV/Å. Atoms tagged 0 stayed where the potentials put them, and those tagged 2 moved as one body. The undoped stacks' and crystalline oxides' values were calculated beforehand in the DFT code, with the same PAW files. A threshold shift is the vacuum step of a blank, which is the same stack with a layer of HfO₂, less this stack's. In trials with P alone, no chain of bonds joined the silica to the hafnia in 3 of 16 cells. The shift of such a cell is that of two separate faces with the oxide between them, and not of a bonded gate stack.", "check_against_measurements": "This method missed its check: for six elements, differences between mean shifts were 0.32 V off, where 0.25 was allowed and predicting no change gives 0.44. That supports a large change's direction, and not its size. The other quantities are unchecked. No measured shift was compared for Ga. No measured shift was compared for P.", "limits": "There is no silicon channel, gate metal or fixed charge, and the layer was put at the interface by hand. The potentials have no explicit long-range electrostatics. PET-MAD's energies favour large dipoles more than r²SCAN's do, so it probably exaggerates differences between layers. The slab's free faces can set its gap. The melt's height is fixed by an assumed volume for each oxide, which the added thickness mostly repeats.", "note": "This is one small glass. Its step scatters from glass to glass by 0.6 to 1.2 V, depending on the layer, so only the mean of many is a prediction. A state's shares are as the DFT code divides it among the atoms, and another division would give other shares.", "zero_of_the_shifts": "The blank only adds HfO₂ to HfO₂, which should shift nothing, yet its vacuum step lies 0.26 ± 0.05 V from that of the stack with no layer, for an unknown cause. So the zero of these shifts is unsure by about that much, and those from the blank were mostly more negative than the measured ones.", "threshold_shift_of_all_cells_V": {"mean": -0.287, "standard_error": 0.1, "cells": 124, "mean_from_the_stack_with_no_layer": -0.021}, "r2SCAN": {"vacuum_step_hafnia_less_silica_eV": -2.445, "slab_gap_eV": 2.699, "highest_filled_state_shares": {"O": 0.96, "Si": 0.04, "Hf": 0.0, "P": 0.0, "Ga": 0.0}, "lowest_empty_state_shares": {"O": 0.4, "Si": 0.0, "Hf": 0.6, "P": 0.0, "Ga": 0.0}, "threshold_shift_V": 1.155, "largest_force_left_eV_per_angstrom": 0.119, "dopants": {"Ga": {"effective_coordination_number": 4.43, "oxygen_bond_angstrom": 1.892, "share_of_its_oxygens_on_Si": 0.0, "share_of_its_oxygens_on_Hf": 0.56}, "P": {"effective_coordination_number": 3.92, "oxygen_bond_angstrom": 1.541, "share_of_its_oxygens_on_Si": 0.22, "share_of_its_oxygens_on_Hf": 0.52}}, "Si_O_Si_bridges": 46, "oxygens_on_one_Si": 5, "O_O_bonds": 0}, "structure_from_the_learned_potentials": {"cell_angstrom": [10.5, 10.5, 30.0], "elements": "O O O Si O Si Si Si Si O O O Si O O Si O O Si O Si O O Si O Si O Si O Si O O O O O Si O O Si O Si O O O O O O Si O O O O O O O Si O Si Si Si Si O Si O O O O O Si O O O O Hf O Hf Hf O O O O O O O O O Hf Hf O O O Hf O Hf O O O O Hf O Hf O O O Hf O Hf Hf O O O O Hf Hf Hf O Hf Hf O Hf O O O Hf Hf Hf O O O Hf O Hf O O O O O O O O Hf O O O O O O P P O O O P O P Ga O O O O O Ga O P P O O O O O", "tags": "10100111100101111100001100001000111111010101001000010001111010110101010022122122122221112121112222212211211121221221111211112212122111212111122211111111111111111111111111", "positions_angstrom": [[2.265, 4.307, 10.547], [8.64, 5.703, 7.59], [2.074, 9.756, 9.208], [5.654, 4.928, 6.78], [6.681, 10.021, 8.889], [5.943, 0.956, 9.191], [10.184, 3.823, 13.052], [1.649, 7.924, 12.082], [1.313, 4.638, 9.227], [6.353, 4.644, 8.226], [8.553, 8.902, 7.471], [0.398, 2.848, 12.075], [1.719, 0.686, 8.571], [5.881, 8.444, 12.005], [7.14, 6.226, 11.791], [9.571, 9.599, 11.537], [6.891, 1.634, 10.379], [0.54, 9.12, 12.017], [2.967, 1.622, 6.002], [2.766, 3.223, 5.69], [8.082, 9.222, 8.969], [2.188, 3.916, 8.059], [7.56, 7.896, 9.812], [1.386, 2.854, 10.775], [8.873, 7.211, 5.442], [7.969, 4.474, 8.436], [9.904, 9.843, 5.43], [2.728, 4.519, 6.644], [9.321, 5.007, 12.418], [0.227, 0.651, 5.972], [0.451, 7.987, 6.812], [4.494, 1.259, 5.508], [7.277, 3.569, 12.183], [9.268, 9.825, 9.95], [8.206, 4.621, 9.994], [2.707, 8.314, 9.427], [1.252, 1.574, 9.765], [1.988, 8.205, 17.425], [8.563, 2.838, 6.049], [2.559, 2.005, 11.665], [8.208, 5.837, 6.019], [4.459, 0.975, 9.859], [2.876, 1.287, 7.596], [4.978, 2.459, 11.979], [8.455, 3.114, 7.662], [5.592, 3.574, 5.914], [0.688, 4.565, 14.094], [9.53, 8.482, 6.258], [0.432, 0.506, 7.587], [6.58, 5.996, 5.972], [1.726, 0.815, 5.309], [1.804, 7.486, 10.532], [4.114, 5.325, 6.906], [0.811, 6.047, 8.598], [7.326, 1.817, 5.633], [7.232, 7.785, 11.406], [4.174, 10.442, 12.151], [3.954, 1.358, 11.385], [4.364, 8.9, 11.728], [1.43, 6.865, 7.346], [6.539, 2.195, 11.88], [1.761, 5.754, 6.195], [7.96, 4.873, 11.543], [0.141, 3.701, 9.751], [8.563, 4.352, 5.363], [3.16, 8.202, 12.593], [5.712, 1.647, 7.747], [4.143, 8.513, 10.153], [5.797, 2.002, 6.176], [8.477, 8.566, 12.132], [2.737, 7.598, 7.976], [9.898, 2.016, 5.668], [8.225, 3.046, 22.877], [9.699, 10.044, 24.262], [9.315, 1.968, 17.507], [9.701, 3.045, 24.262], [1.862, 8.294, 23.159], [6.846, 1.094, 13.085], [0.495, 4.793, 24.629], [2.975, 6.544, 22.874], [6.311, 0.464, 18.451], [5.696, 6.546, 22.68], [8.554, 1.296, 24.69], [3.303, 4.795, 24.688], [8.223, 6.548, 22.878], [4.201, 1.18, 20.767], [5.134, 2.987, 20.656], [2.815, 8.315, 19.461], [0.494, 8.295, 24.632], [6.967, 4.489, 21.059], [5.695, 10.045, 22.681], [5.494, 10.018, 20.416], [3.463, 3.134, 19.293], [0.186, 6.537, 20.544], [0.448, 3.044, 22.674], [5.743, 1.294, 24.637], [2.977, 3.045, 22.874], [8.554, 8.297, 24.691], [4.449, 3.044, 24.264], [3.888, 6.596, 19.168], [7.112, 1.296, 23.166], [3.302, 1.296, 24.687], [1.506, 6.006, 18.933], [1.296, 10.042, 19.315], [7.114, 4.796, 23.164], [8.7, 10.083, 19.27], [5.413, 6.804, 20.529], [10.344, 10.131, 20.621], [0.446, 10.044, 22.675], [4.499, 4.91, 20.879], [0.446, 6.545, 22.675], [8.555, 4.797, 24.689], [6.035, 9.477, 17.129], [7.11, 8.296, 23.167], [1.864, 4.793, 23.159], [1.51, 1.454, 21.036], [0.516, 6.278, 17.202], [2.642, 1.196, 19.411], [9.45, 1.512, 20.602], [4.446, 10.044, 24.265], [5.923, 8.365, 18.912], [6.759, 1.345, 20.878], [1.643, 4.674, 21.02], [8.082, 8.121, 19.097], [1.863, 1.295, 23.158], [9.699, 6.545, 24.262], [9.56, 8.225, 20.692], [5.744, 4.794, 24.634], [8.657, 3.632, 19.296], [4.447, 6.543, 24.264], [5.698, 3.044, 22.68], [7.964, 1.483, 19.128], [3.855, 10.005, 19.048], [7.19, 5.913, 19.134], [3.301, 8.295, 24.686], [1.632, 8.043, 21.012], [0.494, 1.296, 24.63], [6.924, 8.301, 21.024], [9.616, 4.988, 21.002], [9.687, 6.95, 18.496], [0.025, 3.26, 20.677], [2.974, 10.045, 22.874], [8.223, 10.046, 22.878], [5.742, 8.295, 24.639], [1.078, 6.808, 13.149], [0.505, 0.737, 14.04], [7.731, 8.601, 17.169], [0.855, 6.072, 14.49], [7.384, 4.451, 19.58], [8.589, 0.472, 14.668], [9.317, 2.645, 13.867], [6.342, 3.432, 18.984], [2.728, 9.188, 16.477], [10.129, 6.572, 15.26], [9.593, 1.132, 13.682], [2.987, 4.944, 19.71], [0.868, 2.672, 18.759], [6.274, 10.278, 15.204], [0.974, 2.289, 16.265], [6.828, 2.25, 15.397], [9.351, 0.597, 12.255], [1.398, 0.646, 15.589], [1.941, 9.352, 15.165], [6.988, 1.005, 14.658], [0.081, 2.816, 17.404], [4.186, 8.804, 16.387], [10.407, 4.324, 17.153], [2.57, 0.22, 16.983], [1.957, 6.113, 15.541], [4.274, 8.403, 20.981]]}, "structure_after_r2SCAN": {"cell_angstrom": [10.5, 10.5, 30.0], "elements": "O O O Si O Si Si Si Si O O O Si O O Si O O Si O Si O O Si O Si O Si O Si O O O O O Si O O Si O Si O O O O O O Si O O O O O O O Si O Si Si Si Si O Si O O O O O Si O O O O Hf O Hf Hf O O O O O O O O O Hf Hf O O O Hf O Hf O O O O Hf O Hf O O O Hf O Hf Hf O O O O Hf Hf Hf O Hf Hf O Hf O O O Hf Hf Hf O O O Hf O Hf O O O O O O O O Hf O O O O O O P P O O O P O P Ga O O O O O Ga O P P O O O O O", "tags": "10100111100101111100001100001000111111010101001000010001111010110101010022122122122221112121112222212211211121221221111211112212122111212111122211111111111111111111111111", "positions_angstrom": [[2.286, 4.317, 10.542], [8.64, 5.703, 7.59], [2.071, 9.757, 9.212], [5.654, 4.928, 6.78], [6.681, 10.021, 8.889], [5.971, 0.965, 9.183], [10.289, 3.818, 13.054], [1.704, 7.942, 12.042], [1.314, 4.637, 9.229], [6.353, 4.644, 8.226], [8.553, 8.902, 7.471], [0.48, 2.815, 12.09], [1.719, 0.686, 8.571], [5.914, 8.407, 11.993], [7.252, 6.23, 11.841], [9.608, 9.62, 11.528], [6.935, 1.644, 10.364], [0.581, 9.12, 11.976], [2.967, 1.622, 6.002], [2.766, 3.223, 5.69], [8.082, 9.222, 8.969], [2.188, 3.916, 8.059], [7.594, 7.895, 9.826], [1.442, 2.858, 10.773], [8.873, 7.211, 5.442], [7.969, 4.474, 8.436], [9.904, 9.843, 5.43], [2.728, 4.519, 6.644], [9.425, 4.988, 12.402], [0.227, 0.651, 5.972], [0.451, 7.987, 6.812], [4.494, 1.259, 5.508], [7.38, 3.554, 12.199], [9.262, 9.851, 9.953], [8.221, 4.63, 9.994], [2.736, 8.329, 9.411], [1.284, 1.574, 9.776], [2.348, 8.145, 17.368], [8.563, 2.838, 6.049], [2.631, 2.007, 11.659], [8.208, 5.837, 6.019], [4.498, 0.996, 9.862], [2.876, 1.287, 7.596], [5.054, 2.472, 11.994], [8.455, 3.114, 7.662], [5.592, 3.574, 5.914], [0.816, 4.576, 14.063], [9.53, 8.482, 6.258], [0.432, 0.506, 7.587], [6.58, 5.996, 5.972], [1.726, 0.815, 5.309], [1.862, 7.47, 10.511], [4.114, 5.325, 6.906], [0.811, 6.047, 8.598], [7.326, 1.817, 5.633], [7.29, 7.782, 11.421], [4.285, 10.458, 12.147], [4.031, 1.375, 11.388], [4.419, 8.916, 11.7], [1.43, 6.865, 7.346], [6.613, 2.2, 11.87], [1.761, 5.754, 6.195], [8.045, 4.866, 11.552], [0.157, 3.694, 9.772], [8.563, 4.352, 5.363], [3.203, 8.24, 12.563], [5.712, 1.647, 7.747], [4.175, 8.557, 10.125], [5.797, 2.002, 6.176], [8.51, 8.604, 12.147], [2.737, 7.598, 7.976], [9.898, 2.016, 5.668], [8.711, 2.959, 22.808], [10.185, 9.958, 24.193], [9.795, 1.896, 17.43], [10.186, 2.958, 24.193], [2.347, 8.208, 23.09], [6.93, 1.086, 13.069], [0.981, 4.706, 24.56], [3.46, 6.458, 22.805], [6.788, 0.371, 18.423], [6.182, 6.46, 22.611], [9.04, 1.209, 24.621], [3.788, 4.708, 24.619], [8.709, 6.461, 22.809], [4.677, 1.093, 20.685], [5.606, 2.907, 20.589], [3.285, 8.223, 19.393], [0.98, 8.209, 24.563], [7.442, 4.386, 20.996], [6.18, 9.958, 22.612], [5.964, 9.941, 20.355], [3.937, 3.054, 19.23], [0.64, 6.467, 20.481], [0.934, 2.957, 22.605], [6.229, 1.208, 24.568], [3.463, 2.958, 22.804], [9.04, 8.21, 24.622], [4.934, 2.957, 24.195], [4.362, 6.502, 19.09], [7.598, 1.209, 23.097], [3.787, 1.209, 24.618], [1.966, 5.94, 18.877], [1.788, 9.94, 19.293], [7.599, 4.709, 23.095], [9.215, 10.014, 19.176], [5.889, 6.723, 20.451], [10.819, 10.046, 20.564], [0.931, 9.957, 22.606], [4.966, 4.828, 20.817], [0.932, 6.459, 22.606], [9.041, 4.711, 24.62], [6.396, 9.406, 17.098], [7.596, 8.21, 23.098], [2.35, 4.706, 23.09], [1.992, 1.379, 20.959], [0.961, 6.239, 17.148], [3.117, 1.108, 19.319], [9.928, 1.429, 20.544], [4.931, 9.958, 24.196], [6.374, 8.252, 18.858], [7.247, 1.254, 20.822], [2.126, 4.584, 20.95], [8.541, 8.074, 18.999], [2.348, 1.208, 23.089], [10.185, 6.459, 24.192], [10.018, 8.156, 20.636], [6.229, 4.707, 24.565], [9.134, 3.544, 19.243], [4.932, 6.457, 24.195], [6.184, 2.957, 22.611], [8.45, 1.395, 19.066], [4.344, 9.911, 18.95], [7.663, 5.82, 19.082], [3.787, 8.208, 24.617], [2.111, 7.94, 20.95], [0.98, 1.209, 24.56], [7.394, 8.234, 20.952], [10.099, 4.904, 20.943], [10.129, 6.89, 18.442], [0.508, 3.172, 20.611], [3.459, 9.958, 22.805], [8.709, 9.959, 22.808], [6.228, 8.208, 24.57], [1.149, 6.816, 13.101], [0.599, 0.649, 14.118], [8.135, 8.609, 17.098], [1.032, 6.074, 14.443], [7.861, 4.361, 19.518], [8.678, 0.497, 14.676], [9.48, 2.641, 13.927], [6.817, 3.346, 18.922], [3.08, 9.158, 16.438], [10.382, 6.581, 15.315], [9.728, 1.125, 13.716], [3.458, 4.862, 19.632], [1.343, 2.58, 18.68], [6.404, 10.36, 15.253], [1.438, 2.293, 16.168], [6.952, 2.336, 15.326], [9.457, 0.607, 12.289], [1.737, 0.616, 15.517], [2.293, 9.341, 15.124], [7.109, 1.062, 14.635], [0.55, 2.766, 17.33], [4.524, 8.735, 16.355], [10.855, 4.274, 17.139], [2.912, 0.172, 16.97], [2.23, 6.107, 15.386], [4.736, 8.317, 20.903]]}, "run_times": ["melt and quench of 2 cells with the learned potential PET-MAD, 64 runs (170 atoms): 2,056 to 5,456 s each on 4 vCPUs (AMD EPYC, Intel Xeon).", "r²SCAN relaxation, 127 runs (170 atoms): 117 to 1,226 s each on 16 vCPUs (AMD EPYC, Intel Xeon).", "HSE06 single point, 4 runs (170 atoms): 515 to 1,251 s each on 16 vCPUs (AMD EPYC, Intel Xeon)."]}